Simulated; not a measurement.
{"formula": "Cs2Mg3ScF12", "space_group": "R-3m", "property": "relaxed structure and formation energy", "method": {"name": "r²SCAN", "program": "dft", "known_error": "On oxides and halides in our tests, it missed measured formation enthalpies by 0.07 eV per atom and volumes by 1% on average. Its competing phases and elements may have used any of our builds. Put on one zero, their energies agreed within 0.13 meV per atom in nine of ten, but about one magnetic run in fifty ended in another state."}, "notes": ["A learned potential took the relaxation's first steps, and DFT finished it. No distortion of lower symmetry was looked for, except any that an order of spins or orbitals brings, so the crystal may be unstable against one.", "The hull is built from a list of measured and predicted phases of these elements, in the same method. Most of those were relaxed by a learned potential and then loosely by DFT, which in a few left the potential's cell as it was.", "In our tests the cohesive energies of 22 transition metals missed by 0.4 eV per atom on average, and a compound carries its elements' errors in proportion.", "The states at the Fermi level are averaged over about 0.1 eV.", "A label such as F1 counts that element's sites, in the structure's order.", "The formation energy is relative to bcc Cs, hcp Mg, hcp Sc (ferromagnetic in r²SCAN, unlike the real metal; the moments lower that metal by about 40 meV per Sc atom) and F₂ molecules.", "Our list of phases has no other structure of this formula, so none was compared.", "r²SCAN can give a metal moments that are too large, or that the real one lacks, and can choose the wrong order."], "caution": "Some of these results are doubtful; see the notes after them.", "values": {"formation_energy_eV_per_atom": -3.539, "energy_above_hull_meV_per_atom": 30, "cohesive_energy_eV_per_atom": 4.71, "band_gap_eV": 0.0, "states_at_fermi_level_per_eV_per_atom": 0.47, "unenhanced_sommerfeld_coefficient_mJ_per_K2_per_mol_of_atoms": 1.1, "density_g_per_cm3": 3.56, "volume_Å3_per_atom": 15.86, "magnetic_order": "ferromagnetic", "kind_of_order_is_decided_in_this_method": false, "net_moment_μB_per_formula_unit": 1.0, "dimensions_of_bonding": 3, "is_polar": false, "nearest_neighbours_Å": {"Mg–F": 1.96, "Sc–F": 2.01, "Cs–F": 3.21}, "neighbours": {"Cs": "15 F (6 at 3.21 to 3.22 and 9 at 3.71 to 3.72 Å) [3 more F at 3.84 Å]", "Mg": "6 F (4 at 1.96 and 2 at 1.98 Å) [MgF₆ octahedron]", "Sc": "6 F at 2.01 Å [ScF₆ octahedron]", "F1": "2 Mg at 1.96 Å (139° apart) and 2 Cs at 3.21 and 3.71 Å", "F2": "1 Mg at 1.98 Å, 1 Sc at 2.01 Å and 3 Cs (1 at 3.22 and 2 at 3.72 Å)"}, "shortest_distances_of_other_pairs_Å": {"Mg–Mg": 3.67, "Mg–Sc": 3.72}, "lowest_mixture_of_other_formulas": [{"formula": "MgF2", "space_group": "P4_2/mnm", "share_of_atoms": 0.417, "formation_energy_eV_per_atom": -3.835, "structure_is_from": "the Materials Project"}, {"formula": "CsMgScF6", "space_group": "Imma", "share_of_atoms": 0.25, "formation_energy_eV_per_atom": -3.891, "structure_is_from": "Alexandria"}, {"formula": "Cs2ScF5", "space_group": "Pnma", "share_of_atoms": 0.222, "formation_energy_eV_per_atom": -3.702, "structure_is_by_analogy": true}, {"formula": "CsF3", "space_group": "R-3m", "share_of_atoms": 0.111, "formation_energy_eV_per_atom": -1.58, "structure_is_from": "our own calculations"}], "energy_above_that_mixture_meV_per_atom": 30}, "structure": {"cell": {"a": 7.348, "c": 18.318}, "sites": [["Cs", "6c", 0, 0, 0.3774], ["Mg", "9d", 0.5, 0, 0.5], ["Sc", "3a", 0, 0, 0], ["F", "18h", 0.1278, 0.8722, 0.1878], ["F", "18h", 0.1309, 0.8691, 0.9386]], "relaxed_in": "r²SCAN", "before_relaxation": {"source": "a calculated one from the Alexandria database", "space_group": "R-3m", "cell": {"a": 7.457, "c": 18.596}, "sites": [["Cs", "6c", 0, 0, 0.3776], ["Mg", "9d", 0.5, 0, 0.5], ["Sc", "3a", 0, 0, 0], ["F", "18h", 0.1282, 0.8718, 0.1883], ["F", "18h", 0.1303, 0.8697, 0.9388]]}}, "notes_on_the_results": {"notes": ["Through its 6 F, Mg shares corners with 4 Mg (Mg–F–Mg 139°) and 2 Sc. Through its 6 F, Sc shares corners with 6 Mg. That count leaves out Cs.", "The relaxed crystal is itself among the listed phases, one from Alexandria.", "The magnetic order is undecided, since a rougher run with opposed spins, which are slight within the atomic spheres, ended near or below parallel spins and wasn't followed up.", "Its Fermi level lies about 0.1 eV below a gap of about 7.5 eV, with 1 hole between them for every 18 atoms. The crystal's carriers and moments are those of holes in its anions' p bands. A functional without exact exchange spreads such holes too far, and so can a hybrid on the same symmetric structure. A real crystal would probably trap them, on single anions or in bonds between two, and not be a magnetic metal."]}, "run_times": {"relaxation_and_ground_state": ["The learned potential PET-MAD, first guess at the structure, which DFT may not use (18 atoms): 12 s on 4 vCPUs (AMD EPYC).", "r²SCAN single point, 5 runs (18 atoms): from 5 s (98 k-points, light settings) to 17 s (98 k-points, spin-polarised, light settings) on 4 vCPUs (AMD EPYC), summing to 49 s.", "r²SCAN single point, 14 runs: from 6 s (18 atoms, 128 k-points, spin-polarised, light settings) to 72 s (36 atoms, 200 k-points, spin-polarised) on 16 vCPUs, summing to 4.3 min.", "r²SCAN relaxation, 3 runs: from 11 s (18 atoms, 5×5×5 k-mesh, 4 steps) to 49 s (36 atoms, 200 k-points, spin-polarised, 5 steps) on 16 vCPUs, summing to 74 s.", "r²SCAN single point with band energies, 2 runs (18 atoms, 400 k-points, spin-polarised): 12 s (bands at 15 k-points) and 31 s (bands at 101 k-points) on 16 vCPUs.", "Together these used 1.7 vCPU-hours."]}}